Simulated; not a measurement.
{"series": "CH3CNHC*, on the clean faces of conductors", "what_changes": "the face", "about": "These values are gathered from the members' own records, and the series may have further members that aren't given here. A pair of members is compared in the methods that have both. The methods disagree on it if two put it in opposite orders, each by more than any stated margin, and it's otherwise too close to tell if one is within that margin. Signs are counted likewise. A percentage is null where the mean size is within the margin. Agreement between methods doesn't show that they're right.", "quantities": [{"quantity": "the energy of 3 CH4(g) + NH3(g) → CH3CNHC* + 5.5 H2(g), in eV", "methods_and_checks": ["Plane-wave PAW DFT. rev-vdW-DF2 made the structures and vibrations, from starts that learned potentials proposed, and r²SCAN+rVV10, optB88-vdW and RPBE are single points on those structures. optB88-vdW is close kin to rev-vdW-DF2, so their agreement shows little, and RPBE has no dispersion, so it binds large fragments too weakly. A star marks what is adsorbed. Each fragment is alone in its cell on a clean face, where a film that grows is crowded and rough. Energies are electronic, with no zero-point energy unless they say so. Against 9 binding energies of H, O and small molecules on Ru, Rh and Ir, derived from measurements, the mean absolute error was 0.33 eV (29% of the mean size) in rev-vdW-DF2, 0.49 (43%) in r²SCAN+rVV10, 0.33 (29%) in optB88-vdW and 0.29 (25%) in RPBE. In rev-vdW-DF2, all of them were too strong. RPBE's error is mostly that of NH₃ and two alkanes, which it binds too weakly or not at all. In rev-vdW-DF2, 7 differences between them of over 0.2 eV (0.61 on average) were 25% off, and 100% had the right sign. So rev-vdW-DF2 missed our pass mark (0.2 eV and 25%, with differences under 50% off and 85% right in sign). Trends between faces are barely tested. No measured case had a halogen, a precursor or a large ligand, or was on Mo or a compound."], "members": [{"member": "Rh(111)", "rev-vdW-DF2": 3.15, "r²SCAN+rVV10": 3.46, "optB88-vdW": 3.18, "RPBE": 4.5}, {"member": "Ru(0001)", "rev-vdW-DF2": 2.88, "r²SCAN+rVV10": 3.17, "optB88-vdW": 3.01, "RPBE": 4.45}, {"member": "Ru(10-15)", "rev-vdW-DF2": 2.08, "r²SCAN+rVV10": 2.39, "optB88-vdW": 2.18, "RPBE": 3.57}], "agreement": {"margin": 0.05, "all methods but RPBE": {"on_each_member's_sign": {"agree": 3, "disagree": 0}, "on_each_pair's_order": {"agree": 3, "disagree": 0}}, "all methods": {"on_each_member's_sign": {"agree": 3, "disagree": 0}, "on_each_pair's_order": {"agree": 2, "disagree": 0, "too_close_to_tell": 1}}, "r²SCAN+rVV10 against rev-vdW-DF2": {"on_each_member's_sign": {"agree": 3, "disagree": 0}, "on_each_pair's_order": {"agree": 3, "disagree": 0}, "mean_difference": 0.303, "mean_absolute_difference_as_percent_of_the_mean_size": 11.2, "mean_absolute_difference_in_changes_between_members_as_percent_of_their_mean_size": 1.9}, "optB88-vdW against rev-vdW-DF2": {"on_each_member's_sign": {"agree": 3, "disagree": 0}, "on_each_pair's_order": {"agree": 3, "disagree": 0}, "mean_difference": 0.0867, "mean_absolute_difference_as_percent_of_the_mean_size": 3.2, "mean_absolute_difference_in_changes_between_members_as_percent_of_their_mean_size": 9.3}, "RPBE against rev-vdW-DF2": {"on_each_member's_sign": {"agree": 3, "disagree": 0}, "on_each_pair's_order": {"agree": 2, "disagree": 0, "too_close_to_tell": 1}, "mean_difference": 1.47, "mean_absolute_difference_as_percent_of_the_mean_size": 54.4, "mean_absolute_difference_in_changes_between_members_as_percent_of_their_mean_size": 20.6}}}]}